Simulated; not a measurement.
{"formula": "VWRh6", "space_group": "P-6m2", "property": "Bader charges", "method": {"name": "r²SCAN, with Bader's analysis of the density", "program": "our DFT code", "known_error": "In our tests on over 100 crystals, our DFT code's and VASP's mean charges of an element differed by 0.01 e in the median, and by about 0.3 e at most, in perchlorates, where our DFT code's match a calculation with all the electrons."}, "notes": ["A Bader charge is not an oxidation state: in a salt it's usually smaller, and in an alloy it also counts how the atoms share the space.", "Our own script averages the atoms' charges, and gives any maximum of the density on a bond between two like atoms of a non-metal or metalloid to those atoms.", "Electrons between the atoms, as in an electride, count as an atom's unless the density has a maximum there.", "The values leave out spin–orbit coupling."], "structure": {"cell": {"a": 5.427, "c": 4.31}, "sites": [["V", "1a", 0, 0, 0], ["W", "1d", "1/3", "2/3", 0.5], ["Rh", "3j", 0.5005, 0.4995, 0], ["Rh", "3k", 0.8345, 0.1655, 0.5]], "relaxed_in": "r²SCAN", "starting_structure": "a calculated one from the Open Quantum Materials Database"}, "values": {"mean_charges_e": {"V": 1.29, "W": 1.11, "Rh": -0.4}, "mean_basin_volumes_Å3": {"V": 9.2, "W": 12.9, "Rh": 14.6}}, "ground_state": {"method": "r²SCAN", "program": "our DFT code", "energy_above_hull_meV_per_atom": 0, "magnetic_order": "none"}, "run_times": {"this_property": ["Our DFT code, r²SCAN single point with Bader charges (8 atoms, 972 k-points): 33 s on 4 vCPUs (Intel Xeon)."]}}